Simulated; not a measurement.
{"formula": "V2RhPd", "space_group": "P4/mmm", "property": "optical response and colour of a metal", "method": {"name": "r²SCAN", "program": "dft", "known_error": "In our tests on 21 metals, its reflectance near 633 nm missed the measured one by 4 percentage points in the median, but by 19 to 28 in copper, TiN and AuAl₂, and in an earlier test by 38 in VN."}, "notes": ["The spectrum is that of independent particles, without local fields or spin–orbit coupling. The free electrons' damping isn't calculated, but taken as 0.1 eV. The transitions between bands are smeared by 0.1 eV, and their lifetimes, which would smooth peaks and dips, are left out.", "A reflectance is a flat surface's at normal incidence, and the colour is that of its mirror reflection in daylight. They and ε are means over polarisations. The film is free-standing and has that mean ε, and the sunlight is AM1.5G. The sphere is far smaller than the wavelength, and a value for a range is a mean over photon energy. The dip is the lowest clear local minimum from 390 to 750 nm, and its place is only rough.", "These are the figures of the magnetic order that is given, and can change much with that order. The plasma energy and colour can be far off if the moments are false.", "The lowest plasmon is taken as the first energy at which ε₁ rises through zero with an ε₂ under 2, or under 5 if that zero is sharp. The strongest peak of energy loss can lie far higher. Over 8 eV ε₁ often grazes zero, so the plasmon can be many eV wide, and another zero could have counted. Its energy hasn't been tested against measurement.", "The remaining notes are on the crystal's structure and ground state.", "r²SCAN can give a metal moments that are too large, or that the real one lacks, and can choose the wrong order."], "values": {"unscreened_plasma_energy_of_free_electrons_eV": 4.6, "least_unscreened_plasma_energy_over_polarisations_eV": 4.45, "polarisation_of_plasmon_and_onset": "none, as they are those of the mean ε", "lowest_plasmon_eV": 11.3, "interband_onset_eV": null, "reflectance_percent": {"450 nm": 61, "550 nm": 61, "633 nm": 66, "650 nm": 66}, "permittivity_at_633_nm": {"ε1": -7.0, "ε2": 37}, "dip_in_reflectance": {"wavelength_nm": 510, "reflectance_percent": 59}, "interband_ε2": {"0.5 eV": 77, "0.75 eV": 53, "1 eV": 52, "1.25 eV": 41, "1.5 eV": 42, "2 eV": 35, "3 eV": 22, "5 eV": 8.8}, "plasmonic_quality_−ε1/ε2_at_633_nm": 0.19, "colour_CIELAB": {"L*": 83, "a*": 3, "b*": 1, "C*": 4}, "sunlight_absorbed_by_an_opaque_piece_percent": 35, "daylight_through_a_10_nm_film_percent": 14, "width_of_hyperbolic_range_eV": 0.0, "absorption_of_a_small_sphere_in_water_um2_per_um3": {"400 to 700 nm": 9.7, "700 to 1350 nm": 3.2}, "mean_interband_ε2_from_800_to_2500_nm": 50}, "structure": {"cell": {"a": 2.714, "c": 7.518}, "sites": [["V", "2g", 0, 0, 0.2403], ["Rh", "1c", 0.5, 0.5, 0], ["Pd", "1d", 0.5, 0.5, 0.5]], "relaxed_in": "r²SCAN", "starting_structure": "a calculated one from the Alexandria database"}, "ground_state": {"method": "r²SCAN", "program": "dft", "energy_above_hull_meV_per_atom": 52, "magnetic_order": "antiferromagnetic"}, "notes_on_the_results": {"notes": ["The free electrons' plasma energy is 4.60 eV (4.7 across c and 4.5 along c). The mean ε₁ first rises through zero at 0.81 eV, but with an ε₂ of 57 that is too damped to count as a plasmon. The lowest zero that is sharp, or has little loss, is the plasmon at 11.30 eV.", "The mean ε₂ of the transitions between bands is already over 1 at 0.3 eV, the lowest energy that is looked at, so no onset is given. A clear window, in which it stays under 1 just above the plasmon, is looked for only where the plasmon lies under 5 eV.", "At 633 nm, depending on the polarisation, it reflects 68% across c and 62% along c, a contrast of 6 points.", "The absorption of a small sphere of it in water has no strong, clear peak between 0.5 and 5 eV, but rises to 56 μm² per μm³ by 5 eV. The sphere's plasmon needs ε₁ near −3.5 and a small ε₂.", "From 2.64 eV to 3.58 eV, ε₁ is negative for one polarisation and positive for another, and that is the widest of several such stretches. But to count as hyperbolic it has to be larger in size than ε₂ in both, and no such range is 0.05 eV wide. Within that stretch it comes nearest at 2.84 eV, where ε is −11 + 28i across c and 2.2 + 18i along c."]}, "run_times": {"this_property": ["r²SCAN single point with independent-particle optics (8 atoms, 1,944 k-points, 139 bands, k·p interpolation between the k-points, spin-polarised): 1.9 min on 16 vCPUs (AMD EPYC)."]}}